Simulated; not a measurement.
{"formula": "Re2OCl8", "space_group": "C2/m", "property": "effective masses", "method": {"name": "r²SCAN+rVV10 without spin–orbit coupling or phonons, as the bare bands' conductivity masses, averaged over each edge's carriers at 300 K", "program": "The DFT code and BoltzTraP2 26.3.1"}, "notes": ["A carrier's mass is the harmonic mean over directions.", "The distance to the next band is the least at one k-point, among the states within 0.1 eV of the edge.", "Spin–orbit coupling on its heavy atoms can change the masses markedly.", "The moments are held in their order, which a real crystal may have lost at 300 K. Another order, even of nearly the same energy, can halve or double a heavy mass.", "Values are capped at 50 mₑ. A heavier mass is only rough, and the interpolation's noise can make it far too light.", "The remaining notes are on the crystal's structure and ground state.", "Without a U, the gap in r²SCAN+rVV10 of a compound with moments on an open d shell can be several times too narrow.", "The magnetic orders were compared without spin–orbit coupling, which is strong on Re, and can change which is lowest.", "r²SCAN+rVV10 can choose the wrong magnetic order, or give one to a crystal that really has none."], "caution": "Some of these results are doubtful; see the notes after them.", "structure": {"cell": {"a": 10.763, "b": 7.924, "c": 6.523, "beta": 97.02}, "sites": [["Re", "4i", 0.08, 0, 0.2617], ["O", "2a", 0, 0, 0], ["Cl", "4i", 0.1348, 0, 0.6324], ["Cl", "4i", 0.2803, 0, 0.2017], ["Cl", "8j", 0.0785, 0.2892, 0.2783]], "relaxed_in": "r²SCAN+rVV10", "starting_structure": "a calculated one from the Alexandria database"}, "values": {"electron_mass_mₑ": 4.6, "electron_masses_by_direction_mₑ": {"along c": 1.7, "normal to the bc plane": 31, "along b": 48}, "electron_density_of_states_mass_mₑ": 5.8, "effective_density_of_conduction_states_at_300_K_per_cm3": 3.5e+20, "distance_to_the_next_conduction_band_of_its_spin_eV": 0.22, "hole_mass_mₑ": 7.2, "hole_masses_by_direction_mₑ": {"along b": 2.6, "at 18° from c": 34, "at 18° from the normal to the bc plane": "over 50"}, "hole_density_of_states_mass_mₑ": 7.0, "effective_density_of_valence_states_at_300_K_per_cm3": 4.7e+20, "distance_to_the_next_valence_band_of_its_spin_eV": 0.08}, "ground_state": {"method": "r²SCAN+rVV10", "program": "dft", "energy_above_hull_meV_per_atom": 25, "magnetic_order": "antiferromagnetic"}, "notes_on_the_results": {"notes": ["Holes: 2.65 mₑ along b, 34.1 at 18° from c and 89 at 18° from the normal to the bc plane, with a harmonic mean of 7.18. Their density-of-states mass, with all bands and valleys, is 7.04 mₑ. At the edge's own wavevector, the next band of its spin lies 0.12 eV lower. Among the states within 0.1 eV of the edge, that vertical distance falls to about 0.08 eV.", "The gap of these bands, 0.42 eV, is well under HSE06's, 1.20, so their edges may be other states than the real ones, or have other shapes.", "The magnetic cell is twice as large as the crystal's primitive cell. That folds the bands, so the next band can be the same one, brought from another wavevector."], "on_the_method": {"known_error": "We have no test on magnets or on bands as narrow as its electrons' and holes', whose masses depend strongly on the functional, and whose real carriers often hop as small polarons."}}, "run_times": {"this_property": ["r²SCAN+rVV10 single point with band energies, 5 runs (22 atoms, 192 k-points, spin-polarised): from 59 s (bands at 32 k-points) to 2.2 min (bands at 320 k-points) on 16 vCPUs (Intel Xeon), summing to 7.8 min.", "BoltzTraP2, band interpolation and Boltzmann transport (22 atoms, 14 bands, 471 irreducible k-points): 6 s on 4 vCPUs (AMD EPYC).", "Together these used 2.1 vCPU-hours."]}}